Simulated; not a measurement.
{"formula": "LaHfPd6", "space_group": "P4/mmm", "property": "electric field gradients and quadrupole couplings", "method": {"name": "r²SCAN", "program": "our DFT code", "known_error": "In our tests on 74 crystals, 83 quadrupole couplings of various elements lay typically 10% from the measured ones, and within 25% four times in five, though small ones can be far off."}, "notes": ["The gradients are for atoms at rest. Vzz is the tensor's principal value of largest size. A coupling is the size of eQVzz/h, for the isotope's tabulated quadrupole moment Q (Stone, IAEA, INDC(NDS)-0833, 2021). A site's number counts its element's sites in the structure's order.", "Spin–orbit coupling is left out, which can move the gradients at and beside Hf. In our tests it moved some heavy elements' by next to nothing, and Bi's in Bi₂Se₃ by over half."], "caution": "Some of these results are doubtful; see the notes after them.", "structure": {"cell": {"a": 4.094, "c": 8.175}, "sites": [["La", "1a", 0, 0, 0], ["Hf", "1b", 0, 0, 0.5], ["Pd", "1c", 0.5, 0.5, 0], ["Pd", "1d", 0.5, 0.5, 0.5], ["Pd", "4i", 0, 0.5, 0.2681]], "relaxed_in": "r²SCAN", "starting_structure": "a calculated one from the Alexandria database"}, "values": {"sites": {"La": {"Vzz_1e21_V_per_m2": -0.96, "asymmetry": 0.0, "Vzz_axis": "along c", "isotope": "139La", "quadrupole_coupling_size_MHz": 4.77, "highest_NQR_line_MHz": 1.02}, "Hf": {"Vzz_1e21_V_per_m2": -3.29, "asymmetry": 0.0, "isotope": "177Hf", "quadrupole_coupling_size_MHz": 268, "highest_NQR_line_MHz": 57.4}, "Pd1": {"Vzz_1e21_V_per_m2": -13.8, "asymmetry": 0.0, "isotope": "105Pd", "quadrupole_coupling_size_MHz": 220, "highest_NQR_line_MHz": 66.1}, "Pd2": {"Vzz_1e21_V_per_m2": -8.77, "asymmetry": 0.0, "isotope": "105Pd", "quadrupole_coupling_size_MHz": 140, "highest_NQR_line_MHz": 42.0}, "Pd3": {"Vzz_1e21_V_per_m2": -11.4, "asymmetry": 0.03, "isotope": "105Pd", "quadrupole_coupling_size_MHz": 182, "highest_NQR_line_MHz": 54.5}}}, "ground_state": {"method": "r²SCAN", "program": "our DFT code", "energy_above_hull_meV_per_atom": 5, "magnetic_order": "none"}, "notes_on_the_results": {"notes": ["At La, a coarser mesh of k-points changes the gradient by 22%.", "The gradient at Pd1, Pd2 and Pd3 is what is left of large parts that cancel. In our repeats of gradients over 0.3 × 10²¹ V/m² that passed our other checks, our DFT code's and VASP's sizes differed by over a quarter at 3 of 36 sites of Pd and 12 of 55 of Pt.", "At Hf, Pd1, Pd2 and Pd3, a coarser mesh of k-points may change the gradient by up to a quarter, or by 0.04 × 10²¹ V/m² where it is small."]}, "run_times": {"this_property": ["Our DFT code, r²SCAN single point with electric field gradients (8 atoms, 2,744 k-points): 19 s on 16 vCPUs (AMD EPYC).", "Our DFT code, r²SCAN single point with electric field gradients (8 atoms, 1,352 k-points): 38 s on 4 vCPUs (AMD EPYC).", "Together these used 7.6 vCPU-minutes."]}}